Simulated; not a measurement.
{"formula": "MgI2", "space_group": "P-3m1", "property": "relaxed structure and ground state", "method": {"name": "OFR2", "program": "VASP 6.6.1", "in_general": "The crystal is relaxed with density functional theory in VASP, a plane-wave PAW code, using OFR2, a meta-GGA functional that takes the density's Laplacian in place of the orbitals' kinetic energy, with spin. DFT starts from a learned potential's guess (PET-MAD or PET-OMat) where that lies near the starting structure, and from the starting structure too where the guess goes far. A few collinear magnetic orders are tried wherever a moment survives, and the relaxation keeps the starting symmetry unless such an order lowers it. All this is at 0 K, for perfectly ordered crystals, without zero-point energy, spin–orbit coupling, a Hubbard U or long-range dispersion forces. VASP gives the energies, forces and stresses, and our own optimiser moves the atoms and the cell, with the stress corrected for the finite cutoff. In our tests 14 of 17 magnets with up to four atoms gave a result, for 4 to 38 core-hours each, and most larger ones hadn't after three hours on 16 CPUs. Its stress missed its energy's slope by enough to move the volumes of elemental H, Mn and Fe by 4 to 5%, and its forces on Zr were noisy by up to 0.08 eV/Å. Two elements that it doesn't take here converged in it to energies that seem too low by over 0.1 eV per atom, and a compound could do the same.", "caveats": ["Spin–orbit coupling, which is left out, may narrow this gap. In our tests on 207 iodides, pooled over methods from PBE and r²SCAN to hybrids and G₀W₀, it took 0.2 eV off the gap in the median, and up to 0.5.", "In our tests this functional took one or more elements, which it isn't run on, to energies that seem too low by over 0.1 eV per atom. A compound could do the same."]}, "values": {"volume_Å3_per_atom": 34.09, "density_g_per_cm3": 4.52, "formation_energy_eV_per_atom": -1.118, "band_gap_eV": 3.85, "least_direct_gap_eV": 4.21, "magnetic_order": "none"}, "structure": {"cell": {"a": 4.123, "c": 6.946}, "sites": [["Mg", "1a", 0, 0, 0], ["I", "2d", "1/3", "2/3", 0.2387]], "relaxed_in": "OFR2", "starting_structure": "a measured one from the Crystallography Open Database", "before_relaxation": {"space_group": "P-3m1", "cell": {"a": 4.154, "c": 6.862}, "sites": [["Mg", "1a", 0, 0, 0], ["I", "2d", "1/3", "2/3", 0.2424]]}}, "measured": ["Measured at 150 K: a = 4.154 Å and c = 6.862 Å (Brogan et al., Acta Crystallographica C, 2003; COD 2013551). The relaxed volume is 0.3% smaller. In the measured cell, the relaxed fractional coordinates put every atom within 0.03 Å of its measured place."], "notes_on_the_results": {"notes": ["Relaxed MgI₂: space group P-3m1, 3 atoms in the primitive cell, 34.09 Å³ per atom, 4.52 g/cm³", "Neighbours: Mg has 6 I at 2.90 Å [MgI₆ octahedron]. I has 3 Mg at 2.90 Å.", "The strongest bonds, judged by their lengths, form layers, and the shortest contact between those is I–I at 4.34 Å.", "Formation energy: −1.118 eV per atom, from hcp Mg (space group P6_3/mmc) and solid I₂ (space group Cmce).", "Magnetism: no moments survive from a start with parallel spins.", "Band gap (OFR2): 3.85 eV, indirect, from Γ to a point near k = (0, 0.47, 0.33). The least direct gap is 4.21 eV, at Γ. Spin–orbit coupling, which is left out, may narrow this gap. In our tests on 207 iodides, pooled over methods from PBE and r²SCAN to hybrids and G₀W₀, it took 0.2 eV off the gap in the median, and up to 0.5. Here k is in the reciprocal axes of the conventional cell."]}, "run_times": {"this_calculation": ["VASP, OFR2 single point (3 atoms, 75 k-points, spin-polarised, light settings): 39 s on 4 vCPUs (AMD EPYC).", "The learned potential PET-OMat, finite-difference Hessian to precondition DFT's relaxation, 2 runs (3 atoms): 9 s each on 4 vCPUs (AMD EPYC).", "VASP, OFR2 relaxation (3 atoms, 75 k-points, 5 steps): 8.5 min on 4 vCPUs (Intel Xeon).", "VASP, OFR2 relaxation (3 atoms, 243 k-points, 3 steps): 2.0 min on 16 vCPUs (Intel Xeon).", "VASP, OFR2 single point with band energies (3 atoms, 144 k-points, bands at 117 k-points): 2.4 min on 4 vCPUs (AMD EPYC).", "Together these used 79 vCPU-minutes."]}}